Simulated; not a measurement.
{"formula": "K2TiTeO6", "space_group": "R3", "property": "orbital make-up of the electronic states", "method": {"name": "r²SCAN, with Löwdin's projections of the states", "program": "our DFT code", "known_error": "In our tests on 61 crystals, our DFT code and VASP agreed within 0.05 eV on a centre and 1 point on a share nine times in ten, but another choice of orbitals often changes a share by 10 to 60% of itself, and typically moves a centre by 0.1 eV, or by 0.3 for an early metal's d and 0.7 for a metal's p."}, "notes": ["Our DFT code projects the states on free atoms' orbitals, made orthogonal by Löwdin's method, and our own script averages over energy, so counts and shares are approximate.", "A shell's centre is the mean energy of the middle 80% of its filled states, over all its element's atoms, and its marks are the means around their 10% and 90% points. Its count includes its share of the bonds, so a formally empty shell has one too.", "What a shell has below the lowest energy that is counted, as in the 2s bands of N, O and F, is left out, so its count can be short.", "Energies are from the valence-band top, and states are counted down to −12 eV, or −17 for K 3p and Te 5s. A shell may have gaps between its marks, so its centre is a mean and needn't be a level. Weight in a distant band can pull a mark far out, and the centre too.", "The shares of the highest filled and the lowest empty state are means over any states that are degenerate with them. Those within 0.3 eV can differ, since a flatter band nearby can outweigh that state.", "The rest of the states lies in shells that aren't named, such as most elements' outer s, or in no orbital, as between the atoms. Most metals' empty p shells aren't projected on, so their neighbours' counts and shares take in part of that weight.", "These states are calculated without spin–orbit coupling, which would split Te 5p.", "The remaining notes are on the crystal's structure and ground state.", "The gap in r²SCAN is typically 20 to 30% too narrow, by our tests."], "structure": {"cell": {"a": 5.314, "c": 18.07}, "sites": [["K", "3a", 0, 0, 0], ["K", "3a", 0, 0, 0.2816], ["Ti", "3a", 0, 0, 0.4779], ["Te", "3a", 0, 0, 0.8022], ["O", "9b", -0.0003, 0.407, 0.0771], ["O", "9b", 0.074, 0.7296, 0.5334]], "relaxed_in": "r²SCAN", "starting_structure": "a calculated one, made by putting other elements into a structure from the Materials Project or the Crystallography Open Database and relaxing it with the learned potential PET-OMat"}, "values": {"filled_shells": {"K 3p": {"electrons_per_atom": 6.0, "centre_eV": -11.05, "lower_mark_eV": -11.4, "upper_mark_eV": -10.8}, "Ti 3d": {"electrons_per_atom": 1.9, "centre_eV": -2.36, "lower_mark_eV": -4.7, "upper_mark_eV": -0.7}, "Te 5s": {"electrons_per_atom": 0.7, "centre_eV": -8.43, "lower_mark_eV": -8.8, "upper_mark_eV": -8.1}, "Te 5p": {"electrons_per_atom": 1.2, "centre_eV": -4.59, "lower_mark_eV": -4.8, "upper_mark_eV": -3.6}, "O 2p": {"electrons_per_atom": 5.0, "centre_eV": -1.67, "lower_mark_eV": -4.6, "upper_mark_eV": -0.2}}, "shares_within_0.3_eV_of_the_valence_band_top_percent": {"O 2p": 96, "Ti 3d": 1, "the rest": 2}, "shares_within_0.3_eV_of_the_conduction_band_bottom_percent": {"Ti 3d": 55, "O 2p": 20, "Te 5s": 16, "the rest": 9}, "shares_of_the_highest_filled_state_percent": {"O 2p": 97, "Ti 3d": 1, "the rest": 3}, "shares_of_the_lowest_empty_state_percent": {"Ti 3d": 50, "O 2p": 20, "Te 5s": 17, "the rest": 13}}, "ground_state": {"method": "r²SCAN", "program": "our DFT code", "energy_above_hull_meV_per_atom": 0, "magnetic_order": "none"}, "notes_on_the_results": {"notes": ["The highest energy at which K 3p holds most of the states is −10.70 eV, and the next band begins 1.85 eV above that."]}, "run_times": {"this_property": ["Our DFT code, r²SCAN single point with density of states (10 atoms, 6×6×6 k-mesh, 13×13×13 k-mesh for the density of states): 15 s on 16 vCPUs (AMD EPYC)."]}}